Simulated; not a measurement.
{"formula": "C26H32N4NiO4P2S4", "space_group": "P-1", "property": "effective masses", "method": {"name": "r²SCAN+rVV10 without spin–orbit coupling or phonons, as the bare bands' conductivity masses, averaged over each edge's carriers at 300 K", "program": "The DFT code and BoltzTraP2 26.3.1"}, "notes": ["A carrier's mass is the harmonic mean over directions.", "The distance to the next band is the least at one k-point, among the states within 0.1 eV of the edge.", "A density-of-states mass is that of one band with both spins which would hold as many carriers.", "The moments are held in their order, which a real crystal may have lost at 300 K. Another order, even of nearly the same energy, can halve or double a heavy mass.", "Values are capped at 50 mₑ. A heavier mass is only rough, and the interpolation's noise can make it far too light.", "Coordinates of k are in the reciprocal axes of the conventional cell.", "The remaining notes are on the crystal's structure and ground state.", "Without a U, the gap in r²SCAN+rVV10 of a compound with moments on an open d shell can be several times too narrow.", "r²SCAN+rVV10 can choose the wrong magnetic order, or give one to a crystal that really has none."], "caution": "Some of these results are doubtful; see the notes after them.", "values": {"electron_mass_mₑ": "over 50", "electron_masses_by_direction_mₑ": {"at 13° from [11−1]": "over 50", "at 9° from [1−10]": "over 50", "at 2° from [101]": "over 50"}, "electron_density_of_states_mass_mₑ": 12, "effective_density_of_conduction_states_at_300_K_per_cm3": 1e+21, "conduction_bottom_at": "Γ", "distance_to_the_next_conduction_band_of_its_spin_eV": 0.29, "distance_to_the_conduction_bottom_of_the_other_spin_eV": 0.68, "hole_mass_mₑ": "over 50", "hole_masses_by_direction_mₑ": {"along a": 31, "at 14° from [01−1]": "over 50", "at 13° from [1−1−1]": "over 50"}, "hole_density_of_states_mass_mₑ": 9.4, "effective_density_of_valence_states_at_300_K_per_cm3": 7.2e+20, "valence_top_at": "zone-boundary point k = (0.5, 0, −0.5)", "distance_to_the_next_valence_band_of_its_spin_eV": 0.2, "distance_to_the_valence_top_of_the_other_spin_eV": 0.47}, "structure": {"cell": {"a": 8.142, "b": 10.134, "c": 10.84, "alpha": 63.61, "beta": 84.86, "gamma": 72.06}, "sites": [["N", "2i", 0.0577, 0.1216, 0.0927], ["N", "2i", 0.178, 0.3951, 0.2447], ["H", "2i", 0.0413, 0.8997, 0.3941], ["H", "2i", 0.1253, 0.551, 0.8721], ["H", "2i", 0.0977, 0.1078, 0.4668], ["H", "2i", 0.0961, 0.5003, 0.2273], ["H", "2i", 0.1443, 0.4668, 0.5003], ["H", "2i", 0.1841, 0.718, 0.9613], ["H", "2i", 0.1642, 0.9584, 0.6392], ["H", "2i", 0.2696, 0.6718, 0.4505], ["H", "2i", 0.2986, 0.3698, 0.2825], ["H", "2i", 0.3069, -0.0229, 0.1566], ["H", "2i", 0.3028, 0.8693, 0.4853], ["H", "2i", 0.3908, 0.1312, 0.2479], ["H", "2i", 0.3946, 0.2157, 0.9068], ["H", "2i", 0.4771, 0.5743, 0.1435], ["H", "2i", 0.487, 0.1207, 0.4933], ["H", "2i", 0.4856, 0.7757, 0.4182], ["Ni", "1a", 0, 0, 0], ["C", "2i", 0.0257, 0.655, 0.8632], ["C", "2i", 0.0585, 0.748, 0.9133], ["C", "2i", 0.0927, 0.0793, 0.5763], ["C", "2i", 0.1392, 0.3057, 0.197], ["C", "2i", 0.2138, 0.0819, 0.1529], ["C", "2i", 0.2237, 0.4578, 0.5805], ["C", "2i", 0.2572, 0.328, 0.7083], ["C", "2i", 0.2599, 0.1677, 0.2055], ["C", "2i", 0.2956, 0.5751, 0.5518], ["C", "2i", 0.3657, 0.317, 0.8078], ["C", "2i", 0.402, 0.5636, 0.6523], ["C", "2i", 0.438, 0.4338, 0.7802], ["C", "2i", 0.4407, 0.8074, 0.5021], ["P", "2i", 0.1578, 0.1802, 0.7446], ["O", "2i", 0.1701, 0.1784, 0.596], ["O", "2i", 0.4761, 0.6741, 0.6325], ["S", "2i", 0.0918, 0.7583, 0.2136], ["S", "2i", 0.2879, 0.9787, 0.8939]], "relaxed_in": "r²SCAN+rVV10", "starting_structure": "a measured one from the Crystallography Open Database"}, "ground_state": {"method": "r²SCAN+rVV10", "program": "dft", "energy_above_hull_meV_per_atom": 200, "magnetic_order": "ferromagnetic", "kind_of_order_is_decided_in_this_method": false}, "notes_on_the_results": {"notes": ["Electrons, whose edge lies at Γ: 400 mₑ at 13° from [11−1], 670 at 9° from [1−10] and 3700 at 2° from [101], with a harmonic mean of 700. Their density-of-states mass, that of one band with both spins which would hold as many carriers as all their valleys do, is 12.0 mₑ. At the edge's own wavevector, the next band of its spin lies 0.31 eV higher. Among the states within 0.1 eV of the edge, that vertical distance falls to about 0.29 eV. The other spin's edge lies about 0.68 eV higher.", "Holes, whose edge lies at the zone-boundary point k = (0.5, 0, −0.5): 30.6 mₑ along a, 250 at 14° from [01−1] and 960 at 13° from [1−1−1], with a harmonic mean of 79. Their density-of-states mass, that of one band with both spins which would hold as many carriers as all their valleys do, is 9.35 mₑ. At the edge's own wavevector, the next band of its spin lies 0.30 eV lower. Among the states within 0.1 eV of the edge, that vertical distance falls to about 0.20 eV. The other spin's edge lies about 0.47 eV lower.", "HSE06 puts the valence top at zone-boundary point k = (0.5, 0, 0), so the holes' masses may differ from these.", "The gap of these bands, 2.20 eV, is well under HSE06's, 3.70, but HSE06 can overstate the gaps of such compounds, so either may be the nearer.", "The remaining notes are on the crystal's structure and ground state.", "Its volume ends 6% smaller than in the measured structure from which it began. The calculation leaves out thermal and zero-point expansion.", "The magnetic order is undecided, since the lowest states are too close to rank with confidence. The spins lie 8.1 Å or more apart and hardly couple, so they would be paramagnetic at all but the lowest temperatures."], "on_the_method": {"known_error": "We have no test on magnets or on crystals of molecules or on bands as narrow as its electrons' and holes', whose masses depend strongly on the functional, and whose real carriers often hop as small polarons."}}, "run_times": {"this_property": ["r²SCAN+rVV10 single point with band energies, 5 runs (73 atoms, 64 k-points, spin-polarised): from 1.7 min (bands at 40 k-points) to 6.5 min (bands at 320 k-points) on 16 vCPUs (Intel Xeon), summing to 18 min.", "BoltzTraP2, band interpolation and Boltzmann transport (73 atoms, 5 bands, 42 irreducible k-points): 4 s on 4 vCPUs (AMD EPYC).", "Together these used 4.7 vCPU-hours."]}}